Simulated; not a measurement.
{"title": "Selective deposition: a molecule's loss from a full layer of SiMe₃(NHSiMe₃) [hexamethyldisilazane] on methylated amorphous SiO₂ (a model of SiOCH), with 2.8 Si–CH₃ and 1.4 OH per nm², by heat", "notation": "A star marks what is bound to the surface. Where an atom or a bond is called the face's, it may be the layer's.", "scope": "Only a few sorts of loss were searched, and “the by-product” is whatever leaves the layer. The molecule's going back as it came isn't among them. A step that takes a proton of the face's was tried only for a molecule with one nearby. No other isomer of what leaves was searched.", "series": [{"series": "Selective deposition: a molecule's loss from a layer of SiMe₃(NHSiMe₃) [hexamethyldisilazane] on each surface, by heat", "what_changes": "the surface"}, {"series": "Selective deposition: a molecule's loss from a layer of each inhibitor on methylated amorphous SiO₂ (a model of SiOCH), with 2.8 Si–CH₃ and 1.4 OH per nm², by heat", "what_changes": "the inhibitor"}], "method": {"slab": "The slab was cut from a glass that the learned potential PET-MAD-S 1.6 quenched from the melt, and that r²SCAN+rVV10 relaxed to zero stress. Its lower part is held, and the cut bonds there are capped with H or OH. That potential chose which silanols to condense, and CH₃ then took the place of four of the six OH that were left. One OH lies in the open, and the other is sheltered, on a Si that also bears a CH₃. r²SCAN+rVV10 relaxed that, and found none of a learned potential's annealed forms lower. It carries a layer of SiC₃H₉ from SiMe₃(NHSiMe₃), held by Si–O bonds, in place of some of the face's H (SiMe₃(NHSiMe₃) + H* → SiC₃H₉* + SiC₃H₁₁N), with 1 in the cell, or 0.7 per nm². Learned potentials proposed that packing, and it's full by our own criterion. For each sort of loss up to three molecules were tried, from the half that the potential finds better held (or the nearest pairs, for a disulfide), and the easiest is given. A weaker one may go sooner, and the last ones later. For this record DFT relaxed all but the 34 held atoms of the slab's 121 (Si₃₀C₇H₂₈O₅₆), in a periodic cell of 12.05 by 12.04 Å at 91° (1.45 nm²) that is 30 Å high.", "dft": "Plane-wave PAW DFT, with a cutoff of 540 eV (around which the plane waves fade out), the Γ point alone, Gaussian smearing of 0.01 eV and a dipole correction. Each gas is one molecule in a box, at the same cutoff. Structures were converged on r²SCAN+rVV10's own forces, to 0.03 eV/Å unless a doubt says otherwise, by our optimiser, in which a learned potential only chooses the next point. Each energy is then a single point with a search for lower electronic states, magnetic ones included. The values in HSE06-D3(BJ), optB88-vdW, rev-vdW-DF2 and ωB97M-V are such single points on r²SCAN+rVV10's structures, and not those methods' own minima or saddles.", "search_for_reactions": "The sorts of reaction were chosen by rule, from the molecule's groups and the face's sites. Each was searched with the potential PET-MAD (PET-MAD-S 1.6, learned from r²SCAN without spin), with D3(BJ) added, from many conformers at a few sites of each kind, by climbing from half-made bonds and by driving them. DFT followed the likeliest paths of the likeliest sorts, going by their tops and by how firmly their products are held. A product is its own path's, and a lower one may lie at another site. No barrier was searched for between the layer and a path's own start. A lower path, or another reaction altogether, may exist.", "warnings": "The optimiser's points go through the program's interface for dynamics, which can warn of a trajectory's energy whenever the search jumps to an unrelated structure. A real change of electronic state at a given structure shows against its single point, and is then listed as a doubt.", "states": "All of these are r²SCAN+rVV10's, unless a key names another method. An atom's number is its place in the cell, and a bonded neighbour is any atom within about 1.3 times the sum of the covalent radii, which at a saddle can be a mere contact. Energies count from the surface before the step, with any arriving gas far away. An imaginary wavenumber is from DFT's curvature along a direction that the optimiser's model gave, so its size is a lower limit. A slab's gap and edges are those of the whole thin slab at its k-points, surface states and underside included, so they aren't the material's own. Where a molecule has no bound empty level, its LUMO is a state of its box. The dipole is the whole cell's, and is positive where its positive end is on top. Positions are those of the molecule and the atoms that hold it, with the vacuum along +z."}, "known_errors": ["This method's transition states missed our check against measurements: r²SCAN+rVV10 put 18 of 19, mostly of small molecules on silicon and metals, lower against the gas than experiments do, and was off by 0.38 eV on average (76% of their mean size, or 3.7 decades in a rate at 250 °C), and rev-vdW-DF2 by 0.30 eV (59%). A second check judged r²SCAN+rVV10's mean errors by pass marks that we fixed beforehand. Its measurements are mostly of small molecules, and its desorptions mostly of weakly bound ones, near 200 K. The 55 free-energy barriers to desorption from metals were 22% off, mostly too high, which passes, but is no better than guessing one value for all (rev-vdW-DF2 was 30% off, mostly too low, and misses). Without Au and Ag r²SCAN+rVV10's error is 32%, which would miss. The 31 on bare oxides and graphite were 18% off, which passes (rev-vdW-DF2 was 29% off, and misses). The 20 prefactors of desorption were 1.5 decades off, mostly too high, which only just passes, but is no better than guessing one value for all. The 16 free-energy barriers to a first reaction on metals were 26% off, mostly too low, which misses (rev-vdW-DF2 was 26% off, mostly too low, and misses). The 14 free-energy barriers to a layer's decomposition on metals were 51% off, mostly too high, which misses, and is no better than guessing one value for all (rev-vdW-DF2 was 50% off, and misses). The worst was four times too high, in a perfect layer that left its fragments no free site, and 3 more layers gave no value. The 10 chances that a precursor reacts at a collision were 4.2 decades off, too high in 8, which misses, and is no better than guessing one value for all (rev-vdW-DF2 was 4.0 decades off, too high in 8, and misses). About half of those references are our estimates from the dose that saturates a face, whereas the calculation is for its best site. The 12 chances that H₂ or CH₄ reacts at a collision with a metal were 1.6 decades off, too high in 12, which passes (rev-vdW-DF2 was 1.0 decades off, too high in 10, and passes). The 43 full layers' densities were 27% off, which misses. On metals the outcome was right for 42 of 43 molecules that react on heating, and 18 of 27 that leave whole, which misses. Another 5 of its slowest cases hadn't ended. No rate was checked for a precursor of Mo, Ru or Hf, on a native oxide, or for any precursor on a layer.", "Outside the rates, energies are electronic ones, extrapolated to no smearing, with no zero-point, thermal or entropy terms and no spin–orbit coupling. They hold for this slab and coverage, and the slab's size wasn't varied for this case.", "The layer is one small, perfect patch, and its neighbours' rearranging adds noise to every energy. A molecule beside a gap, a step or an earlier loss may go much sooner. One that has made further bonds to the face or to its neighbours, which this layer leaves out, may go much later.", "These are calculated steps on ideal slabs, and no forecast of whether or where a film grows, even where the methods agree. A rule that we built on such steps called 22 of 50 published cases of selective deposition rightly (44%), where always saying “no selectivity” gets 25.", "The SiOCH slab may not be in its lowest form. "], "doubts": ["This is one patch of 1.5 nm² of one glass, whose sites differ from each other and from other patches'. It has strained small rings, and hollows about 5 Å deep. Its methyls are all on top, where a real low-k film also has them inside, and often pores."], "reactions": [{"sort": "leaving with a proton of the face's", "equation": "C₃H₉OSi* + H* → C₃H₁₀OSi", "reacting_bonds": {"where_the_path's_search_began": "with the proton of an OH bonded to one Si, for the first molecule that was tried", "bonds_to_form": ["H108–O106", "O107–Si71"], "bonds_to_break": ["O107–H108", "O106–Si71"]}, "outcome": "One saddle was found on the path. After that the atoms had to be dragged into the product's bonding, and fell out of it when they were let go, so the path's end is no minimum. The path's end lies 3.07 eV above the saddle.", "doubts": ["Some of these results are doubtful; see the notes after them."], "notes": ["Where two minima follow each other on the path, the saddle between them wasn't located. They can differ in conformation or in bonding."], "states": [{"state": "the path's start", "is": "a minimum", "energy_eV": 0.17, "lengths_Å": {"H108–O106": 3.37, "O107–Si71": 3.65, "O107–H108": 0.96, "O106–Si71": 1.6}}, {"state": "intermediate 1", "is": "a minimum", "energy_eV": 0.17, "lengths_Å": {"H108–O106": 3.36, "O107–Si71": 3.64, "O107–H108": 0.96, "O106–Si71": 1.6}}, {"state": "the saddle", "is": "a saddle", "energy_eV": 2.6, "lengths_Å": {"H108–O106": 1.01, "O107–Si71": 3.2, "O107–H108": 2.06, "O106–Si71": 1.75}, "angles_deg": {"O107–H108–O106": 149, "Si71–O106–H108": 102, "H108–O107–Si71": 43, "O106–Si71–O107": 67}, "imaginary_wavenumber_per_cm": 54, "bonded_neighbours_Å": {"Si71": "O78 1.58, O65 1.58, O66 1.62, O106 1.75", "O106": "H108 1.01, Si71 1.75, Si109 1.76", "O107": "Si72 1.59", "H108": "O106 1.01"}, "bader_charges_e": {"Si71": 3.35, "O106": -1.56, "O107": -1.6, "H108": 0.68}, "gap_eV": {"r²SCAN+rVV10": 4.65, "HSE06-D3(BJ)": 5.45}, "dipole_e_Å": 0.56}, {"state": "intermediate 2", "is": "a minimum", "energy_eV": 2.3, "lengths_Å": {"H108–O106": 0.97, "O107–Si71": 3.37, "O107–H108": 3.12, "O106–Si71": 1.77}, "other_bonds_since_the_reactants": "Si74–O107 formed"}, {"state": "the path's end", "is": "no minimum, but the point to which the atoms were dragged", "energy_eV": 5.67, "lengths_Å": {"H108–O106": 0.96, "O107–Si71": 2.23, "O107–H108": 3.35, "O106–Si71": 3.01}, "bonded_neighbours_Å": {"Si71": "O78 1.57, O65 1.59, O66 1.67, O107 2.23", "O106": "H108 0.96, Si109 1.68", "O107": "Si72 1.70, Si74 2.00, Si71 2.23", "H108": "O106 0.96"}, "bader_charges_e": {"Si71": 3.23, "O106": -1.43, "O107": -1.62, "H108": 0.59}, "gap_eV": {"r²SCAN+rVV10": 5.1, "HSE06-D3(BJ)": 6.11}, "dipole_e_Å": 0.04, "other_bonds_since_the_reactants": "Si74–O107 formed"}, {"state": "the leaving gas", "is": "a molecule of SiC₃H₁₀O", "lengths_Å": {"H108–O106": 0.96}, "bonded_neighbours_Å": {"O106": "H108 0.96, Si109 1.66", "H108": "O106 0.96"}, "bader_charges_e": {"O106": -1.43, "H108": 0.58}, "homo_lumo_gap_eV": {"r²SCAN+rVV10": 6.59, "HSE06-D3(BJ)": 6.97}}], "notes_on_the_results": {"doubts": ["At the saddle none of the step's own bonds is clearly forming or breaking: each is either well beyond a bond's length or little changed by the unstable mode, in which O107 moves most. So it's either a very loose saddle or that of another motion on the way, such as a group's turning. Values that rest on it are this path's, and a better path may lie lower.", "The surface after the step isn't the equation's product, since O107–Si71 parted again as it relaxed."]}}], "rates": {"about": "Rates are by transition-state theory, from each named method's energies on r²SCAN+rVV10's structures, with a value for each temperature. The spread is the range of the methods' logarithms. rev-vdW-DF2 and optB88-vdW are close kin, so their agreement shows little. Gases are ideal, with their translation, rigid rotation, symmetry number and spin. Every site is taken to cover 0.2 nm², to match the calculated one, to ignore its neighbours and to trap each molecule that strikes it while it's empty. Desorption follows from that by detailed balance. “At once” marks a constant over kT/h, about 10¹³ s⁻¹, where this theory fails and no spread is given. A reaction's rate is how fast an unreacted site is converted for good, if that were its only reaction. A layer's group that leaves as a molecule counts as lost only once it's in the gas. Tunnelling, other conformers and a weakly bound molecule's free gliding are left out, so the spread isn't the whole error. These are single steps on an ideal face, and not rates of growth.", "celsius": [150, 250, 350, 450], "reactions": [{"equation": "C₃H₉OSi* + H* → C₃H₁₀OSi", "note": "No path was found, so it has no rate."}]}, "run_times": ["r²SCAN+rVV10 relaxation, with the learned potential PET-MAD choosing the steps, 2 runs (106 to 121 atoms): 50 to 116 s each on 16 vCPUs (AMD EPYC).", "r²SCAN+rVV10 single point, with a search for lower electronic states, 7 runs (106 to 121 atoms): 54 to 100 s each on 16 vCPUs (AMD EPYC).", "search for the step's paths with the learned potential PET-MAD and D3(BJ) (121 atoms): 3,353 s on 32 vCPUs (AMD EPYC).", "r²SCAN+rVV10 search for saddles and their ends in the DFT code, with the learned potential PET-MAD choosing the steps (121 atoms): 2,558 s on 16 vCPUs (AMD EPYC).", "r²SCAN+rVV10 relaxation of a molecule in the DFT code, with the learned potential PET-MAD choosing the steps (15 atoms): 60 s on 8 vCPUs (AMD EPYC).", "r²SCAN+rVV10 single point of a molecule in the DFT code, with a search for lower electronic states (15 atoms): 57 s on 8 vCPUs (AMD EPYC).", "rev-vdW-DF2 single point, with a search for lower electronic states, 2 runs (121 atoms): 49 to 58 s each on 16 vCPUs (AMD EPYC).", "optB88-vdW single point, with a search for lower electronic states, 2 runs (121 atoms): 44 to 88 s each on 16 vCPUs (AMD EPYC).", "HSE06-D3(BJ) single point, with a search for lower electronic states (121 atoms): 14 s on one H200.", "ωB97M-V single point, with a search for lower electronic states (121 atoms): 29 s on one H200.", "search for the lowest product with the learned potential PET-MAD and D3(BJ) (121 atoms): 199 s on 32 vCPUs (Intel Xeon).", "rev-vdW-DF2 single point of a molecule in the DFT code, with a search for lower electronic states (15 atoms): 45 s on 8 vCPUs (AMD EPYC).", "optB88-vdW single point of a molecule in the DFT code, with a search for lower electronic states (15 atoms): 38 s on 8 vCPUs (AMD EPYC).", "HSE06-D3(BJ) single point of a molecule in the DFT code, with a search for lower electronic states (15 atoms): 54 s on 8 vCPUs (AMD EPYC).", "ωB97M-V single point of a molecule in the DFT code, with a search for lower electronic states (15 atoms): 139 s on 8 vCPUs (AMD EPYC).", "HSE06-D3(BJ) single point, with a search for lower electronic states (121 atoms): 216 s on 16 vCPUs (AMD EPYC).", "ωB97M-V single point, with a search for lower electronic states (121 atoms): 497 s on 16 vCPUs (AMD EPYC).", "rev-vdW-DF2 single points on 2 structures in the DFT code, with a search for lower electronic states (121 atoms): 108 s on 16 vCPUs (AMD EPYC).", "optB88-vdW single points on 2 structures in the DFT code, with a search for lower electronic states (121 atoms): 126 s on 16 vCPUs (AMD EPYC).", "HSE06-D3(BJ) single points on 2 structures in the DFT code, with a search for lower electronic states (121 atoms): 33 s on one H200.", "ωB97M-V single points on 2 structures in the DFT code, with a search for lower electronic states (121 atoms): 48 s on one H200."]}